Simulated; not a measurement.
{"formula": "ZnCrSF5", "space_group": "P1", "property": "surface energy and band edges", "of": {"face": "(1 0 0)", "terminations": ["half a plane of F, with SF at 0.11 Å beneath it as cut", "half a plane of F, with F at 0.93 Å and ZnF at 1.32 Å beneath it as cut"]}, "method": {"name": "r²SCAN+U (U = 1 eV on Cr) on a slab", "program": "dft"}, "notes": ["The cut leaves half of one plane on each side, and a face that ends in a whole plane can have very different values.", "The cut breaks 3.4 Cr–F (1.92 to 1.95 Å), 2.3 Zn–S (2.45 Å) and 1.1 S–F (1.95 Å) bonds per nm², for the two new faces together.", "The slab's two sides differ, so its energy and stress are their means, and any pair of numbers is in the order of the terminations.", "With a U, the d or f electrons at a face may have several states, and no other was sought.", "The slab is bare and stoichiometric. A learned potential (PET-OMat) chose its cut.", "The remaining notes are on the crystal's structure and ground state.", "In our tests on five chlorides and bromides, the gap in r²SCAN with a U was up to 1.5 eV too narrow. We have tested no fluoride, whose gap may be several eV too narrow.", "r²SCAN+U can choose the wrong magnetic order, or give one to a crystal that really has none."], "caution": "Some of these results are doubtful; see the notes after them.", "values": {"mean_surface_energy_J_per_m2": null, "ionisation_energy_eV": null, "electron_affinity_eV": null}, "structure": {"cell": {"a": 6.148, "b": 6.894, "c": 7.156, "alpha": 62.41, "beta": 79.26, "gamma": 95.75}, "sites": [["Zn", "1a", 0, 0, 0], ["Zn", "1a", 0.4246, 0.3697, 0.3742], ["Cr", "1a", 0.9195, 0.4895, -0.0137], ["Cr", "1a", 0.9191, 0.4747, 0.4943], ["S", "1a", 0.2342, 0.0715, 0.3584], ["S", "1a", 0.3343, 0.177, 0.0483], ["F", "1a", 0.2426, 0.5816, 0.3863], ["F", "1a", 0.2197, 0.4447, 0.8927], ["F", "1a", 0.6333, 0.5423, 0.0818], ["F", "1a", 0.5989, 0.3447, 0.5787], ["F", "1a", 0.8579, 0.7472, 0.2931], ["F", "1a", 0.8826, 0.5793, 0.7012], ["F", "1a", 0.8085, 0.1845, 0.0739], ["F", "1a", 1.063, 0.7872, -0.1019], ["F", "1a", 0.9484, 0.3821, 0.2781], ["F", "1a", 0.9916, 0.2019, 0.692]], "relaxed_in": "r²SCAN+U (U = 1 eV on Cr)", "starting_structure": "a calculated one from the Alexandria database", "slab": {"atoms": 96, "thickness_A": 17.7, "surface_cell": {"a": 7.16, "b": 12.24, "gamma": 86.4}}}, "ground_state": {"method": "r²SCAN+U", "program": "dft", "energy_above_hull_meV_per_atom": 175, "magnetic_order": "ferrimagnetic"}, "notes_on_the_results": {"notes": ["As cut, the slab has an electric field inside, from a polar cut or from charge that passes between its sides, and it wasn't relaxed. Another termination of this face needn't have one. Such a field tilts a slab's levels, and makes its energy depend on its thickness. So its figures are unreliable, and none is given as a value.", "The remaining notes are on the crystal's structure and ground state.", "The crystal's relaxation moved far from the starting structure.", "Its opposed Cr moments are equal, as in an antiferromagnet, and it counts as ferrimagnetic only because no symmetry relates their sites."], "on_the_method": {"known_error": "None applies, since it gives no value."}}, "run_times": {"this_property": ["The learned potential PET-OMat, first guess at the structure, which DFT may not use (16 atoms): 15 s on 4 vCPUs (AMD EPYC).", "The learned potential PET-OMat, screening and relaxations of candidate slabs, 6 runs (at most 96 atoms): from 1.9 min (1 face) to 8.4 min (13 faces) on 16 vCPUs, summing to 21 min.", "r²SCAN+U single point, 41 runs (spin-polarised): from 13 s (16 atoms, 45 k-points) to 30 min (96 atoms, 36 k-points, cell with vacuum) on 16 vCPUs (AMD EPYC), summing to 3.5 h.", "r²SCAN+U single point (160 atoms, 35 k-points, spin-polarised, cell with vacuum): 27 min on 32 vCPUs (AMD EPYC).", "r²SCAN+U relaxation in a fixed cell, 3 runs (spin-polarised, cell with vacuum): from 1.7 min (48 atoms, 6 k-points, 7 steps) to 10 min (80 atoms, 30 k-points, 6 steps) on 16 vCPUs (AMD EPYC), summing to 15 min.", "r²SCAN+U single point with band energies, 2 runs (spin-polarised): 11 s (16 atoms, 36 k-points, bands at 1 k-point) and 16 min (80 atoms, 56 k-points, bands at 20 k-points, cell with vacuum) on 16 vCPUs (AMD EPYC).", "HSE06 single point with band energies (16 atoms, 36 k-points, bands at 4 k-points, spin-polarised): 56 s on 16 vCPUs (AMD EPYC).", "HSE06 single point (48 atoms, 9 k-points, spin-polarised, cell with vacuum): 7.1 min on 16 vCPUs (AMD EPYC).", "Together these used 86 vCPU-hours.", "These runs were for 12 cuts of its faces together."]}}